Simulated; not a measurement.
{"formula": "CuAuGa2O4", "space_group": "P-6m2", "property": "second-order optical susceptibility", "method": {"name": "r²SCAN perturbation theory to third order, for the electrons at low frequency with the ions held", "program": "The DFT code, with our own scripts for the figures over directions", "known_error": "In our tests on CdTe, ZnGeP₂, GaAs and ZnO, whose gaps in r²SCAN are under 1.5 eV, the largest entries were 1.2, 1.2, 1.35 and 3.2 times those measured with infrared light (ZnO's by Zu et al., arXiv:2304.14532), and a smaller entry was far rougher."}, "notes": ["The response has local fields but no excitons, and keeps r²SCAN's own gap, which is about 0.7 eV on its k-mesh, though a mesh can miss the band edges.", "d is half of χ⁽²⁾, in Voigt's notation with x along a and z along c. Symmetry, and Kleinman's at low frequency, gives the entries that aren't listed, and all change sign in the inverted crystal.", "A powder's d is Kurtz and Perry's root mean square over orientations, which ignores phase matching. The largest d is a size, without its sign.", "Copper's filled 3d levels lie too high in r²SCAN, which often makes the gap far too narrow, so the electrons' response may be several times too large.", "A direction in square brackets is a lattice vector's.", "The values leave out spin–orbit coupling.", "The remaining notes are on the crystal's structure and ground state.", "r²SCAN binds monovalent Cu in oxides too weakly against divalent Cu and the metal, by about 0.1 eV for each Cu atom in our test against measurement. So it makes Cu₂O unstable against CuO and Cu, though the real one is stable.", "r²SCAN puts Cu's and Ag's filled d levels too high, so such a compound's gap is typically 0.8 to 1.5 eV too narrow, and can close."], "values": {"powder_d_pm_per_V": 0.87, "largest_d_with_pump_and_harmonic_polarised_alike_pm_per_V": 1.26, "light_polarised_for_that_d": "along [1 −1 0]", "d_pm_per_V": {"d22": 1.26}, "refractive_indices_for_light_polarised": {"across c": 2.677, "along c": 2.257}, "miller_ratio_pm_per_V": 0.005}, "structure": {"cell": {"a": 2.986, "c": 11.879}, "sites": [["Cu", "1a", 0, 0, 0], ["Au", "1d", "1/3", "2/3", 0.5], ["Ga", "2i", "2/3", "1/3", 0.2402], ["O", "2g", 0, 0, 0.1556], ["O", "2h", "1/3", "2/3", 0.3236]], "relaxed_in": "r²SCAN", "starting_structure": "a calculated one from the Open Quantum Materials Database"}, "ground_state": {"method": "r²SCAN", "program": "dft", "energy_above_hull_meV_per_atom": 77, "magnetic_order": "none"}, "notes_on_the_results": {"notes": ["Miller's ratio is the powder's d over the cube of the mean linear susceptibility. The run bounds its own numerical error at 0.01 pm/V in an entry of d."]}, "run_times": {"this_property": ["r²SCAN DFPT Raman tensors and χ⁽²⁾ with their ground state (8 atoms, 128 k-points, 676-point k-mesh for the density and further k-points of its own for the field's response): 1.9 min on 16 vCPUs (Intel Xeon)."]}}